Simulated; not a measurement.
{"formula": "SbBrF8", "space_group": "Pcca", "property": "relaxed structure and formation energy", "method": {"name": "r²SCAN+rVV10", "program": "dft", "known_error": "On crystals of molecules or chains in our tests, it missed measured formation enthalpies by 0.07 eV per atom and volumes by 3% on average; but in 131 F-rich crystals, r²SCAN+rVV10, mostly without a U, made every volume smaller than the measured one, by 6% on average. Its competing phases and elements may have used any of our builds. Put on one zero, their energies agreed within 0.13 meV per atom in nine of ten, but about one magnetic run in fifty ended in another state."}, "notes": ["A learned potential took the relaxation's first steps, and DFT finished it. No distortion of lower symmetry was looked for, except any that an order of spins or orbitals brings, so the crystal may be unstable against one.", "The values with spin–orbit coupling rest on a further run, with no atom moved. All the others leave it out.", "The hull is built from a list of measured and predicted phases of these elements, in the same method. Most of those were relaxed by a learned potential and then loosely by DFT, which in a few left the potential's cell as it was.", "The cohesive energy is relative to free atoms, and not to free molecules.", "A label such as F1 counts that element's sites, in the structure's order.", "The formation energy is relative to rhombohedral Sb, solid Br₂ and F₂ molecules.", "In a crystal of molecules, the gap in r²SCAN+rVV10 was typically 35 to 45% narrower than by G₀W₀ in our tests."], "values": {"formation_energy_eV_per_atom": -1.885, "energy_above_hull_meV_per_atom": 0, "cohesive_energy_eV_per_atom": 3.02, "band_gap_eV": 3.32, "gap_is_direct": false, "least_direct_gap_eV": 3.37, "density_g_per_cm3": 3.94, "volume_Å3_per_atom": 14.89, "magnetic_order": "none", "formation_energy_with_spin_orbit_eV_per_atom": -1.881, "band_gap_with_spin_orbit_eV": 3.31, "least_direct_gap_with_spin_orbit_eV": 3.37, "dimensions_of_bonding": 0, "is_polar": false, "nearest_neighbours_Å": {"Br–F": 1.74, "Sb–F": 1.87}, "neighbours": {"Sb": "6 F (4 at 1.87 and 2 at 1.95 Å) [SbF₆ octahedron, angles 84 to 94°]", "Br": "4 F (2 at 1.74 and 2 at 2.24 Å, the nearest two 94° apart)", "F1": "1 Sb at 1.87 Å", "F2": "1 Sb at 1.95 Å and 1 Br at 2.24 Å (Sb–F–Br 150°)", "F3": "1 Sb at 1.87 Å", "F4": "1 Br at 1.74 Å"}, "lowest_mixture_of_other_formulas": [{"formula": "Sb2BrF15", "space_group": "P2_1/c", "share_of_atoms": 0.667, "formation_energy_eV_per_atom": -1.986, "structure_is_from": "the Materials Project"}, {"formula": "SbBr3F14", "space_group": "P2_1", "share_of_atoms": 0.2, "formation_energy_eV_per_atom": -1.477, "structure_is_from": "OQMD"}, {"formula": "SbBr2F6", "space_group": "P-1", "share_of_atoms": 0.133, "formation_energy_eV_per_atom": -1.831, "structure_is_by_analogy": true}], "energy_above_that_mixture_meV_per_atom": -21}, "measured": ["Measured at an unlisted temperature: a = 10.120 Å, b = 5.810 Å and c = 10.950 Å (Journal of the Chemical Society A: Inorganic, Physical, Theoretical, page 1467, 1969; COD 1533108). The relaxed volume is 7.5% smaller. In the measured cell, the relaxed fractional coordinates put every atom within 0.20 Å of its measured place. One Br atom's 2 nearest F in the measured crystal lie at a mean of 1.69 Å, and in the relaxed one the same atoms lie at a mean of 1.74 Å. One Sb atom's 6 nearest F in the measured crystal lie at a mean of 1.86 Å, and in the relaxed one the same atoms lie at a mean of 1.90 Å. Either the calculation or the measurement may be at fault, since published coordinates are often much less sure than the cell.", "Measured on BrF2SbF6 (orthorhombic): density 3.65 g/cm³ (single crystal, X-ray density, single-crystal X-ray diffraction).", "Measured on BrF2SbF6 (phase not stated): formation enthalpy -1773 kJ/mol.", "Measured on BrF2SbF6 (phase not stated): formation enthalpy -1773 kJ/mol, or -1.838 eV/atom.", "Measured: volume 16.10 Å³/atom (diffraction)."], "structure": {"cell": {"a": 9.727, "b": 5.764, "c": 10.623}, "sites": [["Sb", "4c", 0, 0.3948, 0.25], ["Br", "4d", 0.25, 0, 0.0334], ["F", "8f", 0.1029, 0.3756, 0.3988], ["F", "8f", 0.1124, 0.1428, 0.1836], ["F", "8f", 0.1186, 0.3832, 0.6817], ["F", "8f", 0.1393, 0.1168, 0.922]], "relaxed_in": "r²SCAN+rVV10", "before_relaxation": {"source": "a measured one from the Crystallography Open Database", "space_group": "Pcca", "cell": {"a": 10.12, "b": 5.81, "c": 10.95}, "sites": [["Sb", "4c", 0, 0.3919, 0.25], ["Br", "4d", 0.25, 0, 0.0434], ["F", "8f", 0.0981, 0.3742, 0.3897], ["F", "8f", 0.1074, 0.1524, 0.1844], ["F", "8f", 0.1096, 0.3909, 0.682], ["F", "8f", 0.1492, 0.1188, 0.9377]]}}, "notes_on_the_results": {"notes": ["Its volume ends 7% smaller than in the measured structure from which it began. The calculation leaves out thermal and zero-point expansion.", "Through its 6 F, Sb shares corners with 2 Br. Through its 4 F, Br shares corners with 2 Sb.", "The strongest bonds, judged by their lengths, form separate SbF₆ and BrF₂ groups, and the shortest contact between those is Br–F at 2.24 Å.", "Another structure of this formula, one built by analogy with a form of SbClF₈, in space group P-1, lies 1 meV per atom below the crystal, which counts as a tie, and its volume is about 2% smaller.", "The relaxed crystal is itself among the listed phases, one from the Materials Project, and the Materials Project or the COD lists a sample in its space group.", "No moments survive from a start with parallel spins.", "The band gap is indirect, from the zone-boundary point k = (0, 0.5, 0) to Γ. The least direct gap lies at Γ. Here k is in the reciprocal axes of the conventional cell."]}, "run_times": {"relaxation_and_ground_state": ["The learned potential PET-MAD, first guess at the structure, which DFT may not use (40 atoms): 21 s on 4 vCPUs (AMD EPYC).", "r²SCAN+rVV10 single point (40 atoms, 16 k-points, spin-polarised): 13 s on 16 vCPUs (Intel Xeon).", "r²SCAN+rVV10 single point (40 atoms, 12 k-points): 16 s on 4 vCPUs (Intel Xeon).", "r²SCAN+rVV10 relaxation, 2 runs (40 atoms): 8 s (72 k-points, 2 steps) and 42 s (16 k-points, 10 steps) on 16 vCPUs.", "r²SCAN+rVV10 single point with band energies, 2 runs (40 atoms, 16 k-points): 7 s (bands at 18 k-points) and 27 s (bands at 54 k-points) on 16 vCPUs.", "r²SCAN+rVV10+SOC single point with band energies (40 atoms, 12 k-points, bands at 13 k-points): 37 s on 16 vCPUs (Intel Xeon).", "Together these used 38 vCPU-minutes."]}}